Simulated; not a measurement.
{"material": "amorphous Ga₈₇Sn₁₃ oxide", "family": "amorphous oxide semiconductors", "design": {"base": "Ga", "second": "Sn", "second_percent": 13, "third": null, "third_percent": 0, "fourth": null, "fourth_percent": 0}, "nominal_atomic_percent": {"Ga": 33.92, "O": 61.01, "Sn": 5.07}, "method": "One cell of this glass, which learned potentials quenched from the melt and DFT then relaxed. One cell's values scatter about the glass's. Springs kept the hot anions from pairing. So fast a quench leaves more disorder than a real glass has, and the composition may really crystallise or unmix. VASP then calculated the cells in r²SCAN+rVV10 at one k-point, without spin. A cell counts as relaxed if no force is over 0.15 eV/Å. A learned potential proposes how the ions follow a strain or a field, and directions in which it slides are pinned. That can leave one cell's modulus a fifth too high. The moduli are Voigt's averages, an upper bound. Neighbours are counted within 1.32 times the cation's usual distance to its three nearest anions, and their means are over the cations. The mean bond length averages each kind of bond's median. The formation energy is from the elements' crystals and molecules, whose runs had their own cutoff and k-meshes, with no correction. The electrons' responses are plain r²SCAN's. The spectrum is of independent electrons on a finer mesh, with the empty bands raised by HSE06's shift. Tauc's line is fitted where α is 30,000 to 200,000 per cm, and no gap is given where it ends well below the cells' lowest transitions. The index is at 633 nm, from ε∞ in a finite field, with that spectrum's dispersion.", "check_against_measurements": {"summary": "Against measurements on dense films and bulk glasses of oxides and oxynitrides, this method's mean error, and its root-mean-square error in a change, were: density 1% low and 5% (45 cases); Young's modulus 18% low and 21% (29 cases); index 1% high and 3% (34 cases); dielectric constant κ 3% low and 37% (76 cases); Tauc gap 13% low and 23% (31 cases, and 1 with no value). Over amorphous materials of all sorts, they were 1% high and 2% for 50 bond lengths, and 1% high and 13% for 53 coordination numbers. No formation energy or thermal conductivity was compared.", "properties": {"density": {"bar": "met", "least_change_taken_as_resolved": "12%"}, "Young's modulus": {"bar": "missed, with an error in a change of 21% (23% among films), against a bar of 11% and 64% for predicting no change", "least_change_taken_as_resolved": "26%"}, "refractive index": {"bar": "missed, with an error in a change of 4.1% among films, against a bar of 3.5% and 19% for predicting no change", "least_change_taken_as_resolved": "7%"}, "dielectric constant κ": {"bar": "missed, with an error in a change of 37% (45% among films), against a bar of 15% and 90% for predicting no change", "least_change_taken_as_resolved": "57%"}, "mean bond length": {"bar": "missed, with an error in a change of 2.7% among films, against a bar of 2% and 22% for predicting no change", "least_change_taken_as_resolved": "4%"}, "mean coordination number": {"bar": "missed, with an error in a change of 13% (15% among films), against a bar of 10% and 69% for predicting no change", "least_change_taken_as_resolved": "17%"}}}, "atoms_in_the_cell": {"Ga": 34, "O": 61, "Sn": 5}, "density_g_per_cm3": 5.601, "youngs_modulus_gpa": 130.695, "mean_coordination": 4.846, "mean_bond_length_angstrom": 1.926, "formation_energy_ev_per_atom": -2.0, "static_dielectric_constant": 11.218, "refractive_index": 1.929, "bulk_modulus_gpa": 125.082, "shear_modulus_gpa": 49.287, "electronic_dielectric_constant": 3.605, "hse06_gap_between_levels_at_gamma_ev": 3.228, "failures": [], "structure_from_the_learned_potential": {"cubic_cell_side_angstrom": 10.553, "positions_angstrom": {"Ga": [[8.248, 9.504, 9.245], [8.545, 3.952, 8.948], [9.281, 1.175, 6.915], [0.231, 9.322, 1.331], [7.109, 10.275, 5.302], [10.419, 1.282, 9.769], [7.697, 1.837, 0.817], [1.101, 4.207, 8.764], [1.286, 4.025, 2.87], [6.881, 7.553, 7.081], [4.452, 8.53, 5.072], [6.321, 6.147, 4.376], [3.709, 9.829, 8.045], [5.254, 0.337, 2.774], [4.684, 0.794, 10.536], [8.475, 4.103, 3.038], [1.956, 0.813, 2.084], [9.292, 0.803, 3.449], [1.283, 8.699, 4.35], [10.271, 4.068, 5.767], [3.187, 3.313, 0.497], [9.151, 6.792, 4.897], [10.476, 6.428, 2.205], [5.101, 3.659, 2.985], [5.257, 4.906, 7.461], [1.231, 1.278, 5.136], [3.85, 2.519, 8.251], [6.738, 1.466, 7.781], [4.484, 1.354, 5.423], [8.075, 6.735, 0.056], [0.716, 9.464, 7.503], [2.675, 7.225, 7.595], [3.417, 6.567, 3.12], [5.946, 4.421, 10.194]], "O": [[10.292, 3.113, 9.505], [8.682, 0.731, 10.237], [1.231, 4.413, 4.728], [6.882, 8.039, 8.856], [6.251, 1.173, 6.032], [4.336, 10.261, 4.408], [8.421, 2.245, 2.581], [7.662, 7.439, 4.075], [2.124, 9.084, 8.587], [0.581, 7.559, 0.796], [2.769, 7.694, 4.465], [3.709, 7.166, 1.324], [9.855, 8.713, 8.599], [5.574, 1.81, 9.073], [9.155, 5.779, 9.505], [6.264, 8.807, 5.912], [6.11, 1.059, 1.161], [3.742, 7.032, 9.307], [8.688, 7.17, 6.621], [8.971, 4.893, 4.75], [3.888, 4.775, 3.895], [8.875, 0.306, 5.223], [9.339, 9.76, 2.458], [7.884, 10.512, 7.711], [5.909, 8.844, 1.474], [2.801, 2.173, 5.004], [6.842, 4.77, 8.494], [3.934, 8.429, 6.857], [10.123, 4.535, 2.298], [1.948, 4.521, 10.477], [0.529, 1.395, 3.401], [10.522, 7.401, 3.867], [2.261, 2.736, 2.032], [4.823, 3.849, 1.164], [2.195, 3.356, 7.558], [5.196, 2.025, 3.699], [0.134, 0.642, 8.033], [8.62, 6.646, 1.869], [8.244, 2.577, 7.637], [3.726, 0.407, 1.633], [6.188, 6.035, 6.224], [0.785, 0.388, 0.568], [4.408, 4.237, 9.097], [10.413, 2.277, 5.883], [3.523, 5.729, 6.784], [6.305, 6.205, 0.272], [3.734, 0.888, 7.209], [1.804, 5.769, 2.314], [4.715, 3.324, 6.529], [8.41, 8.582, 0.312], [1.347, 6.226, 8.83], [0.919, 7.626, 6.692], [6.953, 10.219, 3.438], [7.609, 3.532, 0.086], [4.724, 9.729, 9.606], [1.092, 10.056, 5.655], [10.253, 4.799, 7.423], [1.504, 9.564, 2.7], [5.061, 7.272, 3.768], [6.702, 4.642, 3.31], [3.179, 1.855, 9.939]], "Sn": [[5.172, 7.886, 10.456], [2.267, 6.515, 0.119], [7.665, 8.584, 2.336], [10.11, 6.8, 8.013], [2.989, 4.115, 5.725]]}}, "structure_relaxed_by_dft": {"cubic_cell_side_angstrom": 10.532, "positions_angstrom": {"Ga": [[8.235, 9.493, 9.247], [8.529, 3.957, 8.934], [9.262, 1.176, 6.908], [0.228, 9.294, 1.327], [7.103, 10.248, 5.292], [10.411, 1.284, 9.756], [7.688, 1.838, 0.821], [1.092, 4.204, 8.742], [1.291, 3.995, 2.86], [6.861, 7.534, 7.082], [4.448, 8.505, 5.06], [6.315, 6.129, 4.358], [3.708, 9.805, 8.028], [5.245, 0.319, 2.757], [4.662, 0.79, 10.514], [8.45, 4.108, 2.991], [1.958, 0.802, 2.085], [9.272, 0.796, 3.447], [1.284, 8.672, 4.356], [10.231, 4.067, 5.746], [3.181, 3.31, 0.471], [9.137, 6.783, 4.89], [10.463, 6.4, 2.197], [5.083, 3.646, 2.976], [5.232, 4.905, 7.45], [1.229, 1.283, 5.126], [3.832, 2.507, 8.221], [6.72, 1.473, 7.76], [4.472, 1.348, 5.396], [8.053, 6.719, 0.064], [0.721, 9.452, 7.49], [2.667, 7.207, 7.582], [3.414, 6.557, 3.113], [5.928, 4.42, 10.183]], "O": [[10.267, 3.115, 9.501], [8.668, 0.721, 10.222], [1.222, 4.421, 4.714], [6.881, 8.01, 8.869], [6.242, 1.178, 6.01], [4.318, 10.232, 4.389], [8.404, 2.238, 2.577], [7.647, 7.448, 4.08], [2.124, 9.046, 8.588], [0.579, 7.535, 0.778], [2.768, 7.656, 4.48], [3.687, 7.193, 1.321], [9.84, 8.702, 8.594], [5.553, 1.815, 9.058], [9.144, 5.772, 9.493], [6.244, 8.791, 5.913], [6.091, 1.077, 1.156], [3.753, 6.989, 9.289], [8.666, 7.163, 6.618], [8.937, 4.889, 4.717], [3.885, 4.775, 3.896], [8.878, 0.282, 5.221], [9.334, 9.722, 2.477], [7.866, 10.492, 7.701], [5.908, 8.848, 1.471], [2.796, 2.184, 4.976], [6.821, 4.793, 8.487], [3.942, 8.398, 6.852], [10.116, 4.497, 2.267], [1.927, 4.519, 10.46], [0.531, 1.409, 3.383], [10.51, 7.378, 3.853], [2.298, 2.723, 2.03], [4.809, 3.859, 1.158], [2.176, 3.347, 7.526], [5.184, 2.011, 3.683], [0.146, 0.652, 8.018], [8.597, 6.594, 1.882], [8.223, 2.591, 7.623], [3.716, 0.369, 1.619], [6.164, 6.021, 6.206], [0.797, 0.381, 0.565], [4.377, 4.219, 9.09], [10.381, 2.279, 5.861], [3.507, 5.714, 6.771], [6.28, 6.198, 0.304], [3.71, 0.879, 7.174], [1.814, 5.75, 2.302], [4.702, 3.317, 6.515], [8.419, 8.561, 0.339], [1.346, 6.223, 8.804], [0.908, 7.616, 6.661], [6.955, 10.208, 3.426], [7.601, 3.544, 0.104], [4.73, 9.702, 9.583], [1.115, 10.041, 5.653], [10.222, 4.802, 7.405], [1.51, 9.533, 2.7], [5.069, 7.269, 3.729], [6.68, 4.632, 3.283], [3.14, 1.835, 9.903]], "Sn": [[5.157, 7.873, 10.448], [2.261, 6.505, 0.115], [7.654, 8.562, 2.344], [10.088, 6.796, 7.999], [2.975, 4.113, 5.705]]}}, "run_times": ["melt and quench on the learned potential PET-MAD-S 1.6 (with VASP's single points, to correct its pressure), 5 runs (100 atoms): 2,048 to 2,510 s each on 16 vCPUs (AMD EPYC, Intel Xeon).", "r²SCAN+rVV10 relaxation in VASP, 6 runs (100 atoms): 845 to 2,020 s each on 16 vCPUs (AMD EPYC, Intel Xeon).", "r²SCAN response to a field in VASP, 4 runs (100 atoms): 1,281 to 2,639 s each on 16 vCPUs (AMD EPYC, Intel Xeon).", "r²SCAN+rVV10 force constants in VASP, 4 runs (100 atoms): 1,222 to 1,930 s each on 16 vCPUs (AMD EPYC, Intel Xeon).", "r²SCAN+rVV10 elastic constants in VASP, 6 runs (100 atoms): 2,298 to 2,984 s each on 16 vCPUs (AMD EPYC).", "HSE06 levels in VASP, 4 runs (100 atoms): 233 to 271 s each on 16 vCPUs (AMD EPYC, Intel Xeon).", "r²SCAN optical spectrum in VASP, 4 runs (100 atoms): 1,878 to 2,565 s each on 16 vCPUs (AMD EPYC).", "melt and quench on the learned potential PET-MAD-S 1.6 (100 atoms): 1,802 s on 16 vCPUs (Intel Xeon)."]}